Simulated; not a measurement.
{"formula": "Ca2In8Ga", "space_group": "P4/mmm", "property": "optical response and colour of a metal", "method": {"name": "r²SCAN", "program": "dft", "known_error": "In our tests on 21 metals, its reflectance near 633 nm missed the measured one by 4 percentage points in the median, but by 19 to 28 in copper, TiN and AuAl₂, and in an earlier test by 38 in VN."}, "notes": ["The spectrum is that of independent particles, without local fields or spin–orbit coupling. The free electrons' damping isn't calculated, but taken as 0.1 eV. The transitions between bands are smeared by 0.1 eV, and their lifetimes, which would smooth peaks and dips, are left out.", "A reflectance is a flat surface's at normal incidence, and the colour is that of its mirror reflection in daylight. They and ε are means over polarisations. The film is free-standing and has that mean ε, and the sunlight is AM1.5G. The sphere is far smaller than the wavelength, and a value for a range is a mean over photon energy.", "The lowest plasmon is taken as the first energy at which ε₁ rises through zero with an ε₂ under 2, or under 5 if that zero is sharp. The strongest peak of energy loss can lie far higher. Over 8 eV ε₁ often grazes zero, so the plasmon can be many eV wide, and another zero could have counted. Its energy hasn't been tested against measurement."], "values": {"unscreened_plasma_energy_of_free_electrons_eV": 5.57, "least_unscreened_plasma_energy_over_polarisations_eV": 5.03, "polarisation_of_plasmon_and_onset": "across c", "lowest_plasmon_eV": 11.41, "interband_onset_eV": null, "reflectance_percent": {"450 nm": 78, "550 nm": 76, "633 nm": 79, "650 nm": 79}, "permittivity_at_633_nm": {"ε1": -23, "ε2": 19}, "interband_ε2": {"0.5 eV": 180, "0.75 eV": 91, "1 eV": 58, "1.25 eV": 38, "1.5 eV": 32, "2 eV": 18, "3 eV": 7.5, "5 eV": 3.0}, "plasmonic_quality_−ε1/ε2_at_633_nm": 1.2, "colour_CIELAB": {"L*": 90, "a*": 1, "b*": -1, "C*": 2}, "sunlight_absorbed_by_an_opaque_piece_percent": 20, "daylight_through_a_10_nm_film_percent": 19, "width_of_hyperbolic_range_eV": 0.0, "absorption_of_a_small_sphere_in_water_um2_per_um3": {"400 to 700 nm": 10, "700 to 1350 nm": 2.1}, "mean_interband_ε2_from_800_to_2500_nm": 70}, "structure": {"cell": {"a": 4.819, "c": 12.233}, "sites": [["Ca", "2g", 0, 0, 0.3135], ["In", "2e", 0, 0.5, 0.5], ["In", "2h", 0.5, 0.5, 0.3087], ["In", "4i", 0, 0.5, 0.1305], ["Ga", "1a", 0, 0, 0]], "relaxed_in": "r²SCAN", "starting_structure": "a calculated one from the Alexandria database"}, "ground_state": {"method": "r²SCAN", "program": "dft", "energy_above_hull_meV_per_atom": 61, "magnetic_order": "none"}, "notes_on_the_results": {"notes": ["The free electrons' plasma energy is 5.57 eV (5.8 across c and 5.0 along c). The plasmon is given for light polarised across c, where the crystal conducts best. With the transitions between bands, the lowest plasmon lies at 11.41 eV, where that polarisation's ε₁ rises through zero and ε₂, with the free electrons' part, is 0.14.", "For light polarised across c, the ε₂ of the transitions between bands is already over 1 at 0.3 eV, the lowest energy that is looked at, so no onset is given. A clear window, in which it stays under 1 just above the plasmon, is looked for only where the plasmon lies under 5 eV.", "At 633 nm, depending on the polarisation, it reflects 78% across c and 80% along c, a contrast of 3 points by the unrounded values.", "The absorption of a small sphere of it in water has no strong, clear peak between 0.5 and 5 eV, but rises to 130 μm² per μm³ by 5 eV. The sphere's plasmon needs ε₁ near −3.5 and a small ε₂."]}, "run_times": {"this_property": ["r²SCAN single point with independent-particle optics (11 atoms, 256 k-points, 128-point k-mesh for the optics, 159 bands, k·p interpolation between the k-points): 1.8 min on 4 vCPUs (AMD EPYC)."]}}